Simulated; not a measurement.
{"formula": "Ni5Sb2", "space_group": "C2/m", "property": "plasma frequency and Fermi velocity", "method": {"name": "r²SCAN", "program": "The DFT code and BoltzTraP2 26.3.1", "known_error": "In our tests on 28 metals, its plasma frequencies missed the measured ones by 13% in the median and were mostly too high, most of all in the magnets Fe and FeSn, at 1.7 and 2.6 times the measured."}, "notes": ["BoltzTraP2 interpolated the bands from 6298 irreducible k-points. The sums over the Fermi surface are at 300 K, without spin–orbit coupling. The plasma frequency is Drude's, unscreened. All electrons are taken to have one mean free path λ, which isn't calculated. Correlations that make electrons heavier are left out.", "The remaining notes are on the crystal's structure and ground state.", "A measured crystal that otherwise matches it is reported with a distortion to a lower symmetry, which the calculated one lacks."], "caution": "The crystal's structure or ground state is in some doubt; see the notes after the results.", "structure": {"cell": {"a": 12.844, "b": 5.397, "c": 6.078, "beta": 117.94}, "sites": [["Ni", "4g", 0, 0.249, 0], ["Ni", "4i", 0.1036, 0, 0.4039], ["Ni", "4i", 0.3735, 0, 0.1519], ["Ni", "8j", 0.23, 0.2492, 0.2566], ["Sb", "4i", 0.1261, 0, 0.8487], ["Sb", "4i", 0.3955, 0, 0.599]], "relaxed_in": "r²SCAN", "starting_structure": "a measured one from the Crystallography Open Database"}, "values": {"plasma_frequency_eV": 4.24, "rms_fermi_velocity_1e5_m_per_s": 3.54, "resistivity_times_mean_free_path_1e-16_ohm_m2": 10.2, "lowest_plasma_frequency_eV": 3.83, "highest_plasma_frequency_eV": 4.53, "resistivity_times_mean_free_path_along_best_axis_1e-16_ohm_m2": 9.38, "resistivity_times_mean_free_path_along_worst_axis_1e-16_ohm_m2": 12.3}, "ground_state": {"method": "r²SCAN", "program": "dft", "energy_above_hull_meV_per_atom": 21, "magnetic_order": "none"}, "notes_on_the_results": {"notes": ["The plasma frequency is 4.53 eV at 9° from the normal to the ab plane, 4.33 along b and 3.83 at 9° from a, with a root mean square of 4.24.", "The resistivity times λ is 9.38 × 10⁻¹⁶ Ω m² along b, 9.51 at 11° from the normal to the ab plane and 12.3 at 11° from a, with a harmonic mean of 10.2.", "The remaining notes are on the crystal's structure and ground state.", "The crystal's relaxation began in space group C2 with 14 atoms in the primitive cell, and ended within 0.03 Å of the higher symmetry of space group C2/m.", "Learned potentials relaxed some other structures of this formula and put them higher, and DFT didn't calculate them, so one may still be lower."]}, "run_times": {"this_property": ["r²SCAN single point with band energies, 20 runs (14 atoms, 256 k-points): from 17 s (bands at 112 k-points) to 46 s (bands at 700 k-points) on 16 vCPUs (AMD EPYC), summing to 11 min.", "BoltzTraP2, band interpolation and Boltzmann transport, 4 runs (14 atoms, 8 bands): from 4 s (112 irreducible k-points) to 31 s (2,248 irreducible k-points) on 4 vCPUs (Intel Xeon), summing to 45 s.", "BoltzTraP2, band interpolation and Boltzmann transport (14 atoms, 8 bands, 6,298 irreducible k-points): 96 s on 32 vCPUs (Intel Xeon).", "Together these used 3.9 vCPU-hours."]}}